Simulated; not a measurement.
{"formula": "Rb3AcSc2Te6", "space_group": "C2/m", "property": "electric field gradients and quadrupole couplings", "method": {"name": "r²SCAN+rVV10", "program": "dft", "known_error": "In our tests on 74 crystals, 83 quadrupole couplings of various elements lay typically 10% from the measured ones, and within 25% four times in five, though small ones can be far off."}, "notes": ["The gradients are for atoms at rest. Vzz is the tensor's principal value of largest size. A coupling is the size of eQVzz/h, for the isotope's tabulated quadrupole moment Q (Stone, IAEA, INDC(NDS)-0833, 2021). A site's number counts its element's sites in the structure's order.", "Spin–orbit coupling is left out, which can move the gradients at and beside Te. In our tests it moved some heavy elements' by next to nothing, and Bi's in Bi₂Se₃ by over half.", "We haven't compared a gradient at Ac with measurement, so the known error doesn't cover it.", "The remaining notes are on the crystal's structure and ground state.", "The gap in r²SCAN+rVV10 is typically 20 to 30% too narrow, by our tests.", "With spin–orbit coupling a gap in r²SCAN+rVV10 is usually too narrow, so it needn't be nearer the real one than the gap without."], "values": {"sites": {"Rb1": {"Vzz_1e21_V_per_m2": -4.68, "asymmetry": 0.08, "isotope": "87Rb", "quadrupole_coupling_size_MHz": 15.1, "highest_NQR_line_MHz": 7.56}, "Rb2": {"Vzz_1e21_V_per_m2": -3.99, "asymmetry": 0.18, "isotope": "87Rb", "quadrupole_coupling_size_MHz": 12.9, "highest_NQR_line_MHz": 6.48}, "Sc": {"Vzz_1e21_V_per_m2": 0.111, "asymmetry": 0.12, "Vzz_axis": "towards a neighbouring Te", "isotope": "45Sc", "quadrupole_coupling_size_MHz": 0.592, "highest_NQR_line_MHz": 0.127}, "Ac": {"Vzz_1e21_V_per_m2": 8.48, "asymmetry": 0.13}, "Te1": {"Vzz_1e21_V_per_m2": -8.26, "asymmetry": 0.36}, "Te2": {"Vzz_1e21_V_per_m2": -8.12, "asymmetry": 0.28}}}, "structure": {"cell": {"a": 7.779, "b": 13.474, "c": 8.826, "beta": 107.27}, "sites": [["Rb", "2a", 0, 0, 0], ["Rb", "4g", 0, 0.3426, 0], ["Sc", "4h", 0, 0.1678, 0.5], ["Ac", "2d", 0, 0.5, 0.5], ["Te", "4i", 0.2022, 0, 0.696], ["Te", "8j", 0.2488, 0.3183, 0.6997]], "relaxed_in": "r²SCAN+rVV10", "starting_structure": "a calculated one from the Alexandria database"}, "ground_state": {"method": "r²SCAN+rVV10", "program": "dft", "energy_above_hull_meV_per_atom": 29, "magnetic_order": "none"}, "run_times": {"this_property": ["r²SCAN+rVV10 single point with electric field gradients (12 atoms, 100 k-points): 19 s on 16 vCPUs (Intel Xeon)."]}}